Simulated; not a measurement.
{"formula": "Ra2Au", "space_group": "Pnnm", "property": "relaxed structure and formation energy", "method": {"name": "r²SCAN", "program": "dft", "known_error": "On alloys and other crystals with few anions or none in our tests, it missed measured formation enthalpies by 0.05 eV per atom and volumes by 1.5% on average."}, "notes": ["A learned potential took the relaxation's first steps, and DFT finished it. No distortion of lower symmetry was looked for, except any that an order of spins or orbitals brings, so the crystal may be unstable against one.", "The values with spin–orbit coupling rest on a further run, with no atom moved. All the others leave it out.", "The hull is built from a list of measured and predicted phases of these elements, in the same method. Most of those were relaxed by a learned potential and then loosely by DFT, which in a few left the potential's cell as it was.", "In our tests the cohesive energies of 22 transition metals missed by 0.4 eV per atom on average, and a compound carries its elements' errors in proportion.", "The states at the Fermi level are averaged over about 0.1 eV.", "The formation energy is relative to bcc Ra and fcc Au.", "Nearly all the compounds of Ra from which the hull is built are copies of like elements' compounds, so a missing competing phase is likelier than usual.", "Radium has no stable isotope, so this crystal is radioactive."], "structure": {"cell": {"a": 7.928, "b": 8.135, "c": 4.968}, "sites": [["Ra", "4g", 0.2808, 0.315, 0], ["Au", "2a", 0, 0, 0]], "relaxed_in": "r²SCAN", "before_relaxation": {"source": "a guess, made by putting other elements into another crystal's structure, with its cell estimated from like compounds, by learned potentials and a fit to DFT's volumes", "space_group": "Pnnm", "cell": {"a": 7.717, "b": 8.486, "c": 4.938}, "sites": [["Ra", "4g", 0.2628, 0.331, 0], ["Au", "2a", 0, 0, 0]]}}, "values": {"formation_energy_eV_per_atom": -0.524, "energy_above_hull_meV_per_atom": 0, "cohesive_energy_eV_per_atom": 2.64, "band_gap_eV": 0.0, "states_at_fermi_level_per_eV_per_atom": 0.77, "unenhanced_sommerfeld_coefficient_mJ_per_K2_per_mol_of_atoms": 1.82, "density_g_per_cm3": 6.73, "volume_Å3_per_atom": 53.4, "magnetic_order": "none", "formation_energy_with_spin_orbit_eV_per_atom": -0.519, "band_gap_with_spin_orbit_eV": 0.0, "states_at_fermi_level_with_spin_orbit_per_eV_per_atom": 0.78, "dimensions_of_bonding": 3, "is_polar": false, "nearest_neighbours_Å": {"Ra–Au": 3.38}, "neighbours": {"Ra": "3 Au (2 at 3.38 and 1 at 3.39 Å)", "Au": "6 Ra (4 at 3.38 and 2 at 3.39 Å) [octahedron, angles 86 to 94°]"}, "lowest_mixture_of_other_formulas": [{"formula": "Ra8Au5", "space_group": "C2/m", "share_of_atoms": 0.722, "formation_energy_eV_per_atom": -0.576, "structure_is_by_analogy": true}, {"formula": "Ra4Au", "space_group": "Pm-3m", "share_of_atoms": 0.278, "formation_energy_eV_per_atom": -0.319, "structure_is_by_analogy": true}], "energy_above_that_mixture_meV_per_atom": -19}, "notes_on_the_results": {"notes": ["Another structure of this formula, one built by analogy with a form of Ba₂Au, in space group Fd-3m, lies 1 meV per atom below the crystal, which counts as a tie, and its volume is about 4% larger.", "The relaxed crystal is itself among the listed phases, one built by analogy with a form of Sr₂Au.", "No lower state came from starting with parallel spins."]}, "run_times": {"relaxation_and_ground_state": ["The learned potential PET-MAD, first guess at the structure, which DFT may not use (6 atoms): 12 s on 4 vCPUs (Intel Xeon).", "r²SCAN single point, 4 runs (6 atoms): from 35 s (90 k-points, light settings) to 2.0 min (90 k-points, spin-polarised, light settings) on 4 vCPUs (Intel Xeon), summing to 4.0 min.", "r²SCAN relaxation, 3 runs (6 atoms): from 17 s (128 k-points, 2 steps) to 1.7 min (300 k-points, 7 steps) on 16 vCPUs (Intel Xeon), summing to 3.6 min.", "r²SCAN single point with band energies (6 atoms, 144 k-points, bands at 145 k-points): 29 s on 16 vCPUs (Intel Xeon).", "r²SCAN single point with density of states (6 atoms, 54 k-points, 432-point k-mesh for the density of states): 50 s on 4 vCPUs (Intel Xeon).", "r²SCAN+SOC single point with density of states (6 atoms, 54 k-points, 432-point k-mesh for the density of states): 1.8 min on 16 vCPUs (Intel Xeon).", "Together these used 1.9 vCPU-hours."]}}